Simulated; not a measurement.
{"formula": "Mg3Nb2O8", "space_group": "Cmce", "property": "point defect", "of": {"defect": "Co on Mg's site", "site": ["Mg", "8e", 0.25, 0.1305, 0.25]}, "method": {"name": "r²SCAN supercell at one k-point, searched from several starting structures in PBEsol, relaxed in VASP, given its energies by single points in our DFT code, corrected for its size, and set against HSE06's band edges", "program": "VASP 6.6.1 for the supercells' structures, with our DFT code for their energies, our DFT code for the band edges and the permittivity, and pydefect 0.10.1 for the correction", "known_error": "Twenty-nine levels of Ti to Cu, nearly all in tetrahedral semiconductors, were 0.2 eV from measured ones on average, but both in gaps of over 3.5 eV were 0.8 too high; formation energies were 0.5 eV off for Schottky and Frenkel pairs, nearly all in halides, and a like calculation of neutral oxygen vacancies was 0.8 eV off. All those tests but the oxygen vacancies' had VASP's energies for the supercells, and not our DFT code's. The cells weren't relaxed again in our DFT code, which would usually change the energies only slightly. A capture's relaxation and emission peak are more sensitive to that."}, "notes": ["Where Co has a partly filled d or f shell, its levels are less sure, since r²SCAN misplaces such a shell.", "The remaining notes are on the crystal's structure and ground state.", "In a wide-gap oxide of Ti, V, Nb, Ta, Mo or W, the gap in r²SCAN is typically 0 to 15% below the measured edge of absorption, by our tests."], "caution": "Some of these results are doubtful; see the notes after them.", "structure": {"cell": {"a": 6.124, "b": 11.861, "c": 8.574}, "sites": [["Mg", "4a", 0, 0, 0], ["Mg", "8e", 0.25, 0.1305, 0.25], ["Nb", "8f", 0, 0.1246, 0.6176], ["O", "8f", 0, 0.0012, 0.2423], ["O", "8f", 0, 0.2434, 0.2322], ["O", "16g", 0.2418, 0.1162, 0.4917]], "relaxed_in": "r²SCAN", "starting_structure": "a guess, made by putting other elements into another crystal's structure, and relaxing or resizing it with learned potentials"}, "values": {"host_band_gap_eV": 6.11, "stable_charges": [2, 1, 0, -1, -2], "transition_levels": [{"charges": "+2/+1", "above_valence_band_eV": 0.74, "below_conduction_band_eV": 5.37}, {"charges": "+1/0", "above_valence_band_eV": 2.25, "below_conduction_band_eV": 3.86}, {"charges": "0/-1", "above_valence_band_eV": 4.78, "below_conduction_band_eV": 1.33}, {"charges": "-1/-2", "above_valence_band_eV": 5.66, "below_conduction_band_eV": 0.46}], "formation_energy_with_fermi_level_at_valence_band_top_eV": {"+2": -2.65, "+1": -1.9, "0": 0.35, "-1": 5.13, "-2": 10.79, "-3": 16.94}, "formation_energy_with_fermi_level_in_mid_gap_eV": 0.35, "growth_for_these_energies": {"favours_the_defect": "most", "chemical_potentials_from_elements_at_0_K_eV": {"Co": 0.0, "Mg": -3.64}, "in_equilibrium_with": ["the phases into which the crystal would decompose, in its place", "elemental Co", "solid Mg₄Nb₂O₉ from the Materials Project", "solid MgNb₂O₆ from the Materials Project", "solid Co₃O₄ from the Materials Project"]}, "unpaired_electrons": {"+2": 1, "+1": 0, "0": 3, "-1": 2, "-2": 1}, "capture_of_a_carrier": {"charge_before": -1, "captures": "hole", "zero_phonon_line_eV": 4.78, "relaxation_energy_eV": 0.5, "mean_phonon_energy_meV": 84, "huang_rhys_factor": null, "classical_barrier_to_nonradiative_capture_eV": null, "emission_peak_if_radiative_eV": 4.28, "emission_width_at_300_K_eV": 0.5}}, "ground_state": {"method": "r²SCAN", "program": "our DFT code", "energy_above_hull_meV_per_atom": 46, "magnetic_order": "none"}, "notes_on_the_results": {"notes": ["Charges from +3 to −3 were calculated, in a supercell of 78 atoms whose images lie 10.5 Å apart. There, at one mean-value k-point, away from Γ, VASP relaxed 37 defect structures with PBEsol, and then, with r²SCAN, the best at each charge that the defect held. A relaxation stops, often at its first step in the second functional, once it is predicted to gain under 4 meV more in the first or 8 meV in the second, and that gain is counted. One that runs out of steps may have up to 50 meV left. The size correction (after Kumagai and Oba) uses a static permittivity of 8.1 to 9.1 by axis. Of two sites it is on the one that is lowest at a charge of +1, by 0.03 eV in PBEsol. Its other charges were started only there, and on another site its levels may differ.", "Aligned by the mean electrostatic potential, HSE06's valence-band top lies 0.75 eV below r²SCAN's, and its conduction-band bottom 0.39 eV above r²SCAN's, whose gap is 4.97 eV with the supercell's settings. Unless it is said below, a deep level stays put while those edges move, so its depth changes by that edge's shift.", "The formation energies and levels are from single points in our DFT code with r²SCAN, at the same k-point, on the structures that VASP relaxed: the perfect cell's and the defect's at charges of +2, +1, 0, −1, −2 and −3. The elements' energies are our DFT code's too, as the chemical potentials are. The structures, the spins, the orbitals that decide which states count and the relaxation that follows a capture are VASP's. So are r²SCAN's own gap and band edges above, and the energy by which the perfect crystal traps a carrier, which therefore compares only roughly with the energies here. Any other structure's energy is VASP's, plus the two codes' difference at the nearest of those charges.", "At a charge of +1, it has 6 O at 1.91 to 1.97 Å, where Mg had 6 O at 2.04 to 2.17 Å. At a charge of 0, with three unpaired electrons and 90% of the atoms' spin on one Co, it has 6 O at 2.03 to 2.18 Å, where Mg had 6 O at 2.04 to 2.17 Å. At a charge of +2, with one unpaired electron and 79% of the atoms' spin on one Co, it has 6 O at 1.85 to 1.96 Å, where Mg had 6 O at 2.04 to 2.17 Å. At a charge of −1, with two unpaired electrons and 95% of the atoms' spin on one Co, it has 6 O at 2.08 to 2.20 Å, where Mg had 6 O at 2.04 to 2.17 Å. At a charge of −2, with one unpaired electron and 78% of the atoms' spin on one Co, it has 3 O at 1.85 to 2.17 Å, where Mg had 6 O at 2.04 to 2.17 Å (of which 3 O are now 2.65 to 3.35 Å away), and lies 1.2 Å off the site.", "These energies put the crystal 46 meV per atom above its competing phases of other formulas, so it is taken as level with them, which narrows the chemical potentials' range or fixes them.", "At a charge of −1 the defect can capture a hole from the valence-band top, which frees 4.78 eV. The atoms then move, by 0.7 amu^½ Å in mass-weighted distance, and give 0.50 eV to phonons, so the emission peaks at 4.28 eV. Of that relaxation, 0.33 eV is the correction for the cell's size, mostly for the ions' polarisation beyond it. The motion and its forces are only those within the cell. By the forces that set off that motion, the phonons' mean energy is 84 meV. That makes the band 0.48 eV wide at half its height in the cold, and 0.50 eV at 300 K. The classical barrier to capture and the Huang–Rhys factor are too sensitive to the small forces that were left on the initial structure to be given. Any error in HSE06's gap passes into these energies. Stiff modes rule the phonons' mean energy, so a Huang–Rhys factor made from it would be a lower bound. This isn't the light of a transition within Co's own d or f shells, which wasn't calculated. The hole is taken from its band's edge, though by this method it first traps itself in this crystal, by 0.57 eV, which would lower the zero-phonon line by as much. In our tests in GaN, this method's emission peaks were 0.15 to 0.9 eV too low.", "O₂ is taken as no richer than at 1000 K and 1 bar, and all else is at 0 K. With the Fermi level less than 1.90 eV above the valence-band top, or less than 0.98 eV below the conduction-band bottom, its energy is below zero, so it would form until it had pushed the Fermi level back.", "The size correction reaches 1.8 eV, so the energy at a charge of −3 is less sure. The level (+2/+1) lies inside r²SCAN's own valence band, and would leave the gap if it moved with that edge to HSE06's. By this method, the last electron at a charge of −2 is bound hardly more deeply, if at all, than one that traps itself in the perfect crystal, which gains 0.91 eV with its self-interaction avoided. So it may belong or pass to the host, and that charge may not be stable. By this method, the last hole at a charge of +2 is bound hardly more deeply, if at all, than one that traps itself in the perfect crystal, which gains 0.57 eV with its self-interaction avoided. So it may belong or pass to the host, and that charge may not be stable. Only the nearest neighbours are listed, so longer bonds may be left out. In such a compound of Nb, HSE06's gap may be too wide as well as too narrow, and the levels' depths err with it. The edges' error also passes into the formation energies of charged states, and of those with a shallow or localised carrier."]}, "run_times": {"this_property": ["Our DFT code, r²SCAN single point (26 atoms, 45 k-points): 11 s on 4 vCPUs (Intel Xeon).", "Our DFT code, HSE06 single point with band energies (26 atoms, 3×3×3 k-mesh, bands at 4 k-points): 2.0 min on 16 vCPUs (Intel Xeon).", "Our DFT code, r²SCAN single point with band energies (26 atoms, 90 k-points, bands at 4 k-points): 23 s on 4 vCPUs (Intel Xeon).", "Our DFT code, r²SCAN DFPT Γ-point phonons, permittivity and Born charges with their ground state (26 atoms, 45 k-points, further k-points of its own for the field's response): 55 s on 16 vCPUs (AMD EPYC).", "pydefect, finite-size charge corrections, 42 runs: 1 to 3 s each on 4 vCPUs, summing to 88 s.", "Our DFT code, r²SCAN single point, 7 runs (78 atoms, 1 k-point): from 26 s (charged cell) to 1.7 min (spin-polarised) on 4 vCPUs (Intel Xeon), summing to 6.0 min.", "Its runs, timed or not, include those on the perfect crystal, and any on an element, but not those behind its hull of competing phases."]}}